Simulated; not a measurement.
{"formula": "Fe2(OH)3Cl", "space_group": "P2_1/c", "property": "a calculation that gave no result", "of": {"calculation": "magnetocrystalline anisotropy", "settings": {"functional": "r2SCAN", "self-consistent": false}}, "method": {"name": "magnetocrystalline anisotropy, for the crystal as relaxed in r²SCAN+U (U = 2.5 eV on Fe)", "program": "dft"}, "notes": ["The remaining notes are on the crystal's structure and ground state.", "In our tests on oxides, the gap in r²SCAN with a U missed measured ones by 0.5 eV on average, and was about as often too wide as too narrow.", "r²SCAN+U can choose the wrong magnetic order, or give one to a crystal that really has none.", "With a U, an order of the d orbitals can distort a crystal far more than it really does."], "structure": {"cell": {"a": 6.996, "b": 9.334, "c": 6.311, "beta": 90.49}, "sites": [["Fe", "2a", 0, 0, 0], ["Fe", "2b", 0.5, 0, 0], ["Fe", "4e", 0.2497, 0.247, 0.3073], ["O", "4e", 0.0554, 0.2203, 0.0673], ["O", "4e", 0.2395, 0.0201, 0.8211], ["O", "4e", 0.4508, 0.215, 0.0457], ["H", "4e", 0.0508, 0.714, 0.9229], ["H", "4e", 0.2422, 0.519, 0.1795], ["H", "4e", 0.4428, 0.7197, 0.938], ["Cl", "4e", 0.2569, 0.5355, 0.8131]], "relaxed_in": "r²SCAN+U (U = 2.5 eV on Fe)", "starting_structure": "a measured one from the Crystallography Open Database"}, "ground_state": {"method": "r²SCAN+U", "program": "dft", "energy_above_hull_meV_per_atom": 0, "magnetic_order": "ferrimagnetic"}, "notes_on_the_results": {"notes": ["The anisotropy is not settled, since the spins' response to spin–orbit coupling comes out unstable. An unstable response may be the method's fault, or the calculated collinear order may be no minimum.", "The remaining notes are on the crystal's structure and ground state.", "The crystal's relaxation began in space group Pnma with 36 atoms in the primitive cell, and didn't keep that symmetry.", "Its opposed Fe moments are equal, as in an antiferromagnet, and it counts as ferrimagnetic only because no symmetry relates their sites."]}, "run_times": {"this_calculation": ["r²SCAN single point with force-theorem magnetic anisotropy, stopped by an error, 3 runs (36 atoms, 24 k-points, spin-polarised): 1.9 to 2.9 min each on 16 vCPUs (AMD EPYC), summing to 6.7 min."]}}